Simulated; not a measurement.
{"material": "amorphous Sb₁₁Se₈₂S₇", "family": "infrared chalcogenide glasses", "design": {"base": "Se", "second": "S", "second_percent": 7, "third": "Sb", "third_percent": 11, "fourth": null, "fourth_percent": 0}, "nominal_atomic_percent": {"S": 7.0, "Sb": 11.0, "Se": 82.0}, "method": "One cell of this glass. A learned potential (a NEP) made a melt of about 100 atoms at 1400 K. The DFT code then cooled it on r²SCAN+rVV10's own forces, from 1200 to 300 K at 14 K/ps under 0.3 GPa, at Γ, with large-core PAW datasets, a cutoff of 300 eV, a smearing of 0.15 eV, steps of 7 fs and a loose convergence of the electrons. It then relaxed the atoms and the volume at 0 K, with its usual datasets. One cell's values scatter about the glass's. The load was chosen to bring six trial glasses near their measured densities when a learned potential cooled them. So fast a quench leaves more disorder than a real glass has, and the composition may really crystallise or unmix. The DFT code calculated the cells in r²SCAN+rVV10 at Γ, without spin. A cell counts as relaxed if no force is over 0.15 eV/Å. A learned potential proposes how the ions follow a strain or a field, and directions in which it slides are pinned. That can leave one cell's modulus a fifth too high. The moduli are Voigt's averages, an upper bound. Neighbours are counted within 0.4 Å of the sum of their covalent radii but not across four-membered rings, and their means are over the atoms. The mean bond length averages each kind of bond's median. The formation energy is from the elements' crystals, in the same build and at the same cutoff but on their own k-meshes, with no correction. The electrons' responses are plain r²SCAN's. ε∞ and the Born charges are by perturbation theory, on a shifted 2×2×2 mesh. The spectrum is the DFT code's, of independent electrons on a 2×2×2 mesh, with the empty bands raised by HSE06's shift. Tauc's line is fitted where α is 100,000 to 400,000 per cm. The index is at 1550 nm, from that spectrum alone. The index leaves out the defects' absorption, below the Tauc gap or under 0.25 eV in r²SCAN. From that cut up to the foot of the range of Tauc's fit, or to 0.2 eV above the cut if that is higher, ε₂ is capped by a curve of Tauc's form, (1 − cut/E)², which is scaled to meet the spectrum there, so that ε₂ falls to zero with no step. That shape is a choice. The cut, and the share of ε₂ that the cap keeps, are the whole glass's. A nearly gapless cell's index can be a fifth from the others'. In plain r²SCAN this cell's gap is 1.39 eV at Γ, but 1.22 eV on the spectrum's mesh, so a gap at Γ overstates its band gap.", "check_against_measurements": "None of these values has been checked against measurements.", "atoms_in_the_cell": {"S": 7, "Sb": 12, "Se": 85}, "density_g_per_cm3": 4.289, "youngs_modulus_gpa": null, "mean_coordination": 2.115, "mean_bond_length_angstrom": 2.423, "formation_energy_ev_per_atom": 0.011, "static_dielectric_constant": 9.32, "refractive_index": 2.647, "tauc_gap_ev": 1.573, "bulk_modulus_gpa": null, "shear_modulus_gpa": null, "electronic_dielectric_constant": 7.252, "hse06_gap_between_levels_at_gamma_ev": 1.938, "failures": [], "structure_relaxed_by_dft": {"cubic_cell_side_angstrom": 14.815, "positions_angstrom": {"S": [[9.358, 7.562, 10.066], [12.112, 2.606, 5.488], [13.014, 4.147, 2.557], [8.401, 12.555, 13.409], [12.142, 11.72, 14.533], [0.654, 5.721, 5.569], [13.276, 0.021, 1.16]], "Sb": [[3.035, 9.046, 6.403], [14.712, 0.512, 3.1], [6.315, 13.809, 13.655], [5.856, 9.894, 9.155], [14.333, 12.78, 0.431], [3.817, 3.416, 11.127], [6.614, 2.124, 4.025], [13.299, 0.018, 9.6], [13.197, 6.778, 9.908], [9.739, 13.596, 0.403], [1.829, 6.858, 11.863], [14.606, 11.492, 10.012]], "Se": [[4.44, 13.663, 4.48], [4.104, 11.083, 7.663], [0.642, 2.04, 7.05], [3.741, 9.702, 3.934], [10.833, 11.553, 1.51], [10.742, 11.455, 11.097], [1.438, 4.397, 10.983], [9.642, 2.186, 13.097], [14.419, 11.537, 2.754], [8.838, 11.902, 5.394], [11.275, 8.188, 0.834], [3.701, 4.276, 4.384], [12.824, 8.135, 6.887], [7.631, 13.862, 1.96], [1.505, 7.27, 4.311], [14.757, 3.432, 1.386], [10.478, 9.689, 12.625], [0.08, 13.337, 8.194], [10.756, 8.238, 5.813], [11.41, 6.195, 14.426], [2.356, 1.416, 5.632], [7.859, 5.174, 14.373], [6.79, 2.161, 8.464], [4.895, 5.539, 12.236], [13.813, 13.3, 11.673], [2.049, 14.386, 1.859], [8.529, 8.682, 11.751], [7.87, 7.932, 1.828], [3.407, 14.211, 6.492], [14.048, 9.515, 5.301], [9.918, 4.713, 0.652], [1.904, 1.437, 13.753], [3.878, 2.678, 13.628], [5.018, 11.864, 0.164], [3.516, 10.889, 11.888], [5.978, 9.851, 14.522], [11.028, 6.536, 4.205], [11.566, 4.506, 8.016], [4.722, 7.499, 9.047], [1.441, 10.153, 12.736], [8.285, 0.896, 11.71], [0.908, 10.598, 6.495], [1.814, 10.186, 0.308], [3.28, 2.955, 2.487], [0.724, 7.553, 8.744], [2.328, 13.91, 10.974], [7.289, 8.291, 4.048], [12.162, 10.569, 9.448], [6.0, 10.277, 4.143], [6.016, 13.082, 11.075], [13.404, 1.0, 6.349], [12.508, 7.681, 2.773], [11.847, 2.407, 3.311], [2.723, 12.606, 3.239], [2.572, 14.041, 13.322], [7.654, 13.851, 5.945], [11.092, 13.665, 8.773], [9.129, 10.775, 7.435], [9.79, 0.789, 8.38], [4.92, 9.131, 12.384], [7.584, 8.998, 7.415], [3.831, 6.516, 3.825], [13.45, 4.226, 9.374], [6.448, 6.102, 1.163], [6.226, 6.338, 10.473], [8.578, 1.129, 2.65], [11.607, 2.704, 11.786], [9.385, 0.629, 6.062], [6.863, 5.645, 7.099], [2.432, 6.517, 14.432], [5.468, 2.46, 1.738], [13.487, 1.887, 12.897], [7.954, 4.352, 3.85], [14.642, 9.05, 0.605], [4.467, 14.633, 10.264], [7.017, 2.722, 10.832], [5.4, 3.789, 7.652], [1.563, 5.699, 7.607], [9.718, 4.139, 9.493], [0.478, 6.686, 0.812], [14.079, 7.143, 12.284], [8.624, 4.534, 6.097], [13.944, 13.214, 4.342], [10.148, 5.733, 11.127], [14.325, 3.853, 13.935]]}}, "notes_on_the_results": {"why_null": "Values of youngs_modulus_gpa, bulk_modulus_gpa and shear_modulus_gpa that aren't known to be sound are left out."}, "run_times": ["melt and quench on a learned NEP in LAMMPS, and an anneal on PET-MAD-S 1.6, of which only 4 hot melts are used here, 6 runs (97 to 104 atoms): 846 to 1,011 s each on 4 vCPUs (Intel Xeon).", "r²SCAN+rVV10 dynamics in the DFT code, for one of a quench's four stages, 16 runs (97 to 104 atoms): 258 to 425 s each on one H100.", "r²SCAN+rVV10 relaxation, 4 runs (97 to 104 atoms): 146 to 227 s each on 8 vCPUs (AMD EPYC, Intel Xeon).", "r²SCAN optical spectrum and HSE06 levels in the DFT code, 4 runs (97 to 104 atoms): 169 to 449 s each on 16 vCPUs (Intel Xeon).", "r²SCAN+rVV10 elastic constants in the DFT code, with the ions' moves proposed by the learned potential PET-MAD-S 1.6, 4 runs (97 to 104 atoms): 231 to 739 s each on 16 vCPUs (AMD EPYC, Intel Xeon).", "r²SCAN response to a field in the DFT code, 4 runs (97 to 104 atoms): 22 to 31 s each on one H100.", "r²SCAN+rVV10 force constants in the DFT code, along moves proposed by the learned potential PET-MAD-S 1.6, 4 runs (97 to 104 atoms): 220 to 482 s each on 16 vCPUs (Intel Xeon)."]}